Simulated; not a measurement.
{"formula": "Dy2Co(SO4)2(TeO3)2", "space_group": "P-1", "property": "electronic permittivity and Born charges", "method": {"name": "HSE06 perturbation theory, with the ions held, on the structure from r²SCAN+U (U = 2.3 eV on Co), in its magnetic order", "program": "our DFT code", "known_error": "In our tests of HSE06 on 15 magnetic insulators, beside four in which it gave no value or didn't finish, the electronic permittivity was typically 6% from the measured one, and no crystal's mean error was much over 10%, except in two compounds of Eu, whose values were 20 and 51% too high, but no tested crystal had 4f in the core."}, "notes": ["The indices and the reflectance, at normal incidence, hold well below the gap and above the vibrations, and the polarisability is by Clausius and Mossotti's relation. A single permittivity is a mean over directions, and the single index and the reflectance follow from the mean electronic permittivity. The principal indices are listed lowest first, and the birefringence is their spread.", "Tensors have x along a and y in the plane of a and b, and a Born tensor is that of the atom at its site's listed position, with a row for each direction of the field. An element's sites are numbered in the structure's order.", "The structure's stability wasn't tested in HSE06.", "The values leave out spin–orbit coupling.", "The remaining notes are on the crystal's structure and ground state.", "Dy is calculated as trivalent, with its 4f electrons held in the core, so their moment and levels are left out. Its PAW file is pslibrary's, regenerated with an added f projector that was set by agreement with VASP.", "VASP's runs for spin–orbit coupling didn't start from the ground state's filling of the orbitals, and with a U they may have ended in others.", "In our tests on oxides, the gap in r²SCAN with a U missed measured ones by 0.5 eV on average, and was about as often too wide as too narrow.", "The ground state's values with spin–orbit coupling are our DFT code's without it, plus the changes that VASP finds in r²SCAN+U, since our DFT code can't add it with our PAW files that hold 4f electrons in the core.", "r²SCAN+U can choose the wrong magnetic order, or give one to a crystal that really has none."], "caution": "The crystal's structure or ground state is in some doubt; see the notes after the results.", "values": {"electronic_permittivity": 3.19, "refractive_index": 1.78, "principal_refractive_indices": [1.728, 1.796, 1.829], "birefringence": 0.101, "reflectance_below_the_gap": 0.079, "electronic_polarisability_Å3_per_formula_unit": 28.7, "electronic_permittivity_tensor": [[3.34, 0.01, -0.01], [0.01, 3.08, -0.12], [-0.01, -0.12, 3.13]], "born_charges_e": [{"site": "Dy", "mean": 4.09, "tensor": [[4.37, -0.09, 0.1], [0.16, 3.83, 0.28], [-0.04, -0.1, 4.08]]}, {"site": "Co", "mean": 2.24, "tensor": [[2.46, -0.06, -0.25], [-0.31, 2.12, -0.35], [-0.08, 0.19, 2.15]]}, {"site": "Te", "mean": 3.39, "tensor": [[4.0, 0.16, -0.08], [0.2, 3.01, -0.69], [0.05, -0.7, 3.15]]}, {"site": "S", "mean": 3.84, "tensor": [[3.75, -0.02, 0.31], [-0.32, 3.9, 0.54], [0, 0.6, 3.88]]}, {"site": "O1", "mean": -1.58, "tensor": [[-1.63, -0.36, -0.38], [-0.45, -1.88, -0.08], [-0.33, -0.1, -1.24]]}, {"site": "O2", "mean": -1.71, "tensor": [[-1.24, 0.05, -0.12], [0.12, -1.76, -0.97], [-0.04, -0.97, -2.13]]}, {"site": "O3", "mean": -1.71, "tensor": [[-1.4, 0.15, -0.6], [0.24, -2.03, 0.4], [-0.57, 0.37, -1.71]]}, {"site": "O4", "mean": -1.94, "tensor": [[-1.63, 0.08, 0.84], [-0.37, -1.98, 0.87], [0.87, 0.47, -2.2]]}, {"site": "O5", "mean": -1.81, "tensor": [[-2.07, 0.63, 0.29], [0.45, -1.62, 0.19], [-0.1, 0.6, -1.75]]}, {"site": "O6", "mean": -1.96, "tensor": [[-2.85, -1.03, -0.8], [-0.49, -1.23, -0.06], [-0.37, -0.04, -1.81]]}, {"site": "O7", "mean": -1.72, "tensor": [[-2.52, 0.47, 0.57], [0.61, -1.29, -0.29], [0.58, -0.24, -1.34]]}]}, "structure": {"cell": {"a": 5.258, "b": 7.797, "c": 8.08, "alpha": 64.59, "beta": 72.83, "gamma": 85.89}, "sites": [["Dy", "2i", 0.0795, 0.2512, 0.5183], ["Co", "1a", 0, 0, 0], ["Te", "2i", 0.4845, 0.7262, 0.1619], ["S", "2i", 0.2338, 0.7546, 0.7485], ["O", "2i", 0.0941, 0.5936, 0.7549], ["O", "2i", 0.1305, 0.7746, 0.929], ["O", "2i", 0.1787, 0.9251, 0.5858], ["O", "2i", 0.2494, 0.5603, 0.3967], ["O", "2i", 0.2521, 0.9221, 0.1699], ["O", "2i", 0.2759, 0.1945, 0.7484], ["O", "2i", 0.4777, 0.2703, 0.2874]], "relaxed_in": "r²SCAN+U (U = 2.3 eV on Co)", "starting_structure": "a calculated one from the Materials Project"}, "ground_state": {"method": "r²SCAN+U", "program": "our DFT code", "energy_above_hull_meV_per_atom": 0, "magnetic_order_without_4f_moments": "ferromagnetic", "kind_of_order_is_decided_in_this_method": false}, "notes_on_the_results": {"notes": ["The remaining notes are on the crystal's structure and ground state.", "The magnetic order is undecided, since the lowest states are too close to rank with confidence."]}, "run_times": {"this_property": ["Our DFT code, HSE06 single point (21 atoms, 12 k-points, spin-polarised): 3.5 min on 16 vCPUs (AMD EPYC).", "Our DFT code, HSE06 DFPT permittivity and Born charges with their ground state (21 atoms, 12 k-points, spin-polarised): 15 min on 16 vCPUs (AMD EPYC).", "Together these used 4.8 vCPU-hours."]}}